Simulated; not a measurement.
{"series": "Si on the C site of 4H-SiC in a stack of SiO₂ on the polar faces of 4H-SiC (model 3), by its depth at interface 1, the Si face, (0001), of 4H-SiC under SiO₂", "what_changes": "its depth, and with it the local bonds and strain, and the potential of any built-in field, which in a glass is an accident of this small cell", "about": "These values are gathered from the members' own records, and the series may have further members that aren't given here. A pair of members is compared in the methods that have both. The methods disagree on it if two put it in opposite orders, each by more than any stated margin, and it's otherwise too close to tell if one is within that margin. Signs are counted likewise. A percentage is null where the mean size is within the margin. Agreement between methods doesn't show that they're right.", "quantities": [{"quantity": "the level +2/+1, in eV over the valence edge of 4H-SiC", "methods_and_checks": ["Plane-wave PAW DFT, with waves that fade out about a cutoff of 510 eV and end at 561, the one k-point (¼, ¼, ¼) and 0.01 eV of Gaussian smearing. The meta-GGA r²SCAN and the screened hybrid HSE06 each relaxed all the atoms, at a fixed lattice. Each cell is a periodic stack of 200 to 350 atoms or so, and a charge's images are corrected for in a model of layered dielectrics. Each charge has the lowest form that a search found near that site with the charge kept at the defect. Where a level lies outside the stack's gap, one of its charges is only metastable, and may lie several eV over a form that gives its carrier to the bands. A layer's band edges are calculated apart, in the same functional on a k-mesh, and lined up by the potential at its inner atoms. They are the bulk material's, and lack a thin layer's confinement, though a monolayer's are those of the lone sheet. A crystal's have r²SCAN's shift from spin–orbit coupling, which nothing else has, and a glass's lie in the tails of its bands. Against 10 measured levels of dangling bonds at Si and SiC under SiO₂, HSE06 was 0.58 eV off on average (28% of the gap). That failed our check, as it did no better between like cases than predicting no change. On Si its +1/0 levels were on average 0.31 eV too low (28%), and its 0/−1 levels 0.13 eV too high (12%). On SiC those of a C adatom over a second-layer C, which may not be the measured centre, were 2.01 eV too high (62%). On the hollow site, which was tried afterwards, its +1/0 level was 0.43 eV too low (13%), and its 0/−1 level 0.92 eV too high (28%). Against 46 measured levels of main-group defects in bulk crystals, placed in the middle of such stacks' channels, HSE06 gave a value for 43, and was 0.13 eV off on average (7% of the gap). That missed our marks, but beat predicting no change between like cases. Against 24 measured levels of transition metals placed likewise, HSE06 was 0.18 eV off on average (13% of the gap). That passed our check. Against 9 measured levels in insulators, which are less surely assigned, HSE06 gave a value for 7, and was 0.54 eV off on average (8% of the insulator's calculated gap), mostly too low. That missed our marks, but beat predicting no change between like cases. Against 36 measured valence offsets at insulators, HSE06 was 0.73 eV off on average (36% of their size), mostly too low. That missed our marks, but beat predicting no change between like cases. HSE06's isotropic hyperfine couplings were a median of 22% from 9 measured ones. That missed our marks, but beat predicting no change between like cases."], "members": [{"member": "6.4 Å into the 4H-SiC from interface 1, the Si face, (0001), of 4H-SiC under SiO₂ (at C98, which was bonded to four Si)", "HSE06": -0.2, "HISS": -0.15, "TASK": -0.39, "r²SCAN": -0.27}, {"member": "3.8 Å into the 4H-SiC from interface 1, the Si face, (0001), of 4H-SiC under SiO₂ (at C128, which was bonded to four Si)", "HSE06": -0.33, "HISS": -0.21, "TASK": -0.63}, {"member": "0.7 Å into the 4H-SiC from interface 1, the Si face, (0001), of 4H-SiC under SiO₂ (at C155, which was bonded to four Si)", "note": "In HSE06 these two charges are never the lowest together.", "HSE06": 0.09, "HISS": 0.49, "TASK": -0.68}], "agreement": {"margin": 0.05, "HISS against HSE06": {"on_each_member's_sign": {"agree": 3, "disagree": 0}, "on_each_pair's_order": {"agree": 3, "disagree": 0}, "mean_difference": 0.19, "mean_absolute_difference_as_percent_of_the_mean_size": 91.9, "mean_absolute_difference_in_changes_between_members_as_percent_of_their_mean_size": 83.3}, "TASK against HSE06": {"on_each_member's_sign": {"agree": 2, "disagree": 1}, "on_each_pair's_order": {"agree": 1, "disagree": 1, "too_close_to_tell": 1}, "mean_difference": -0.42, "mean_absolute_difference_as_percent_of_the_mean_size": 203.2, "mean_absolute_difference_in_changes_between_members_as_percent_of_their_mean_size": 138.1}}}, {"quantity": "the level +1/0, in eV over the valence edge of 4H-SiC", "methods_and_checks": ["Plane-wave PAW DFT, with waves that fade out about a cutoff of 510 eV and end at 561, the one k-point (¼, ¼, ¼) and 0.01 eV of Gaussian smearing. The meta-GGA r²SCAN and the screened hybrid HSE06 each relaxed all the atoms, at a fixed lattice. Each cell is a periodic stack of 200 to 350 atoms or so, and a charge's images are corrected for in a model of layered dielectrics. Each charge has the lowest form that a search found near that site with the charge kept at the defect. Where a level lies outside the stack's gap, one of its charges is only metastable, and may lie several eV over a form that gives its carrier to the bands. A layer's band edges are calculated apart, in the same functional on a k-mesh, and lined up by the potential at its inner atoms. They are the bulk material's, and lack a thin layer's confinement, though a monolayer's are those of the lone sheet. A crystal's have r²SCAN's shift from spin–orbit coupling, which nothing else has, and a glass's lie in the tails of its bands. Against 10 measured levels of dangling bonds at Si and SiC under SiO₂, HSE06 was 0.58 eV off on average (28% of the gap). That failed our check, as it did no better between like cases than predicting no change. On Si its +1/0 levels were on average 0.31 eV too low (28%), and its 0/−1 levels 0.13 eV too high (12%). On SiC those of a C adatom over a second-layer C, which may not be the measured centre, were 2.01 eV too high (62%). On the hollow site, which was tried afterwards, its +1/0 level was 0.43 eV too low (13%), and its 0/−1 level 0.92 eV too high (28%). Against 46 measured levels of main-group defects in bulk crystals, placed in the middle of such stacks' channels, HSE06 gave a value for 43, and was 0.13 eV off on average (7% of the gap). That missed our marks, but beat predicting no change between like cases. Against 24 measured levels of transition metals placed likewise, HSE06 was 0.18 eV off on average (13% of the gap). That passed our check. Against 9 measured levels in insulators, which are less surely assigned, HSE06 gave a value for 7, and was 0.54 eV off on average (8% of the insulator's calculated gap), mostly too low. That missed our marks, but beat predicting no change between like cases. Against 36 measured valence offsets at insulators, HSE06 was 0.73 eV off on average (36% of their size), mostly too low. That missed our marks, but beat predicting no change between like cases. HSE06's isotropic hyperfine couplings were a median of 22% from 9 measured ones. That missed our marks, but beat predicting no change between like cases."], "members": [{"member": "6.4 Å into the 4H-SiC from interface 1, the Si face, (0001), of 4H-SiC under SiO₂ (at C98, which was bonded to four Si)", "HSE06": 0.36, "HISS": 0.52, "TASK": 0.14, "r²SCAN": 0.13}, {"member": "3.8 Å into the 4H-SiC from interface 1, the Si face, (0001), of 4H-SiC under SiO₂ (at C128, which was bonded to four Si)", "HSE06": 0.28, "HISS": 0.45, "TASK": 0.03, "r²SCAN": 0.04}, {"member": "0.7 Å into the 4H-SiC from interface 1, the Si face, (0001), of 4H-SiC under SiO₂ (at C155, which was bonded to four Si)", "note": "In HSE06 these two charges are never the lowest together.", "HSE06": 0.0, "HISS": 0.11, "TASK": -0.16}], "agreement": {"margin": 0.05, "HISS against HSE06": {"on_each_member's_sign": {"agree": 2, "disagree": 0, "too_close_to_tell": 1}, "on_each_pair's_order": {"agree": 3, "disagree": 0}, "mean_difference": 0.147, "mean_absolute_difference_as_percent_of_the_mean_size": 68.7, "mean_absolute_difference_in_changes_between_members_as_percent_of_their_mean_size": 16.7}, "TASK against HSE06": {"on_each_member's_sign": {"agree": 1, "disagree": 0, "too_close_to_tell": 2}, "on_each_pair's_order": {"agree": 3, "disagree": 0}, "mean_difference": -0.21, "mean_absolute_difference_as_percent_of_the_mean_size": 98.4, "mean_absolute_difference_in_changes_between_members_as_percent_of_their_mean_size": 25.0}, "r²SCAN against HSE06": {"on_each_member's_sign": {"agree": 1, "disagree": 0, "too_close_to_tell": 1}, "on_each_pair's_order": {"agree": 1, "disagree": 0}, "mean_difference": -0.235, "mean_absolute_difference_as_percent_of_the_mean_size": 73.4, "mean_absolute_difference_in_changes_between_members_as_percent_of_their_mean_size": 12.5}}}, {"quantity": "the formation energy of charge +2, in eV, with atoms exchanged with their elements and the Fermi level at the valence edge of 4H-SiC", "methods_and_checks": ["Plane-wave PAW DFT, with waves that fade out about a cutoff of 510 eV and end at 561, the one k-point (¼, ¼, ¼) and 0.01 eV of Gaussian smearing. The meta-GGA r²SCAN and the screened hybrid HSE06 each relaxed all the atoms, at a fixed lattice. Each cell is a periodic stack of 200 to 350 atoms or so, and a charge's images are corrected for in a model of layered dielectrics. Each charge has the lowest form that a search found near that site with the charge kept at the defect. Where a level lies outside the stack's gap, one of its charges is only metastable, and may lie several eV over a form that gives its carrier to the bands. A layer's band edges are calculated apart, in the same functional on a k-mesh, and lined up by the potential at its inner atoms. They are the bulk material's, and lack a thin layer's confinement, though a monolayer's are those of the lone sheet. A crystal's have r²SCAN's shift from spin–orbit coupling, which nothing else has, and a glass's lie in the tails of its bands. Against 10 measured levels of dangling bonds at Si and SiC under SiO₂, HSE06 was 0.58 eV off on average (28% of the gap). That failed our check, as it did no better between like cases than predicting no change. On Si its +1/0 levels were on average 0.31 eV too low (28%), and its 0/−1 levels 0.13 eV too high (12%). On SiC those of a C adatom over a second-layer C, which may not be the measured centre, were 2.01 eV too high (62%). On the hollow site, which was tried afterwards, its +1/0 level was 0.43 eV too low (13%), and its 0/−1 level 0.92 eV too high (28%). Against 46 measured levels of main-group defects in bulk crystals, placed in the middle of such stacks' channels, HSE06 gave a value for 43, and was 0.13 eV off on average (7% of the gap). That missed our marks, but beat predicting no change between like cases. Against 24 measured levels of transition metals placed likewise, HSE06 was 0.18 eV off on average (13% of the gap). That passed our check. Against 9 measured levels in insulators, which are less surely assigned, HSE06 gave a value for 7, and was 0.54 eV off on average (8% of the insulator's calculated gap), mostly too low. That missed our marks, but beat predicting no change between like cases. Against 36 measured valence offsets at insulators, HSE06 was 0.73 eV off on average (36% of their size), mostly too low. That missed our marks, but beat predicting no change between like cases. HSE06's isotropic hyperfine couplings were a median of 22% from 9 measured ones. That missed our marks, but beat predicting no change between like cases."], "members": [{"member": "6.4 Å into the 4H-SiC from interface 1, the Si face, (0001), of 4H-SiC under SiO₂ (at C98, which was bonded to four Si)", "HSE06": 3.93, "HISS": 3.87, "r²SCAN": 4.35}, {"member": "3.8 Å into the 4H-SiC from interface 1, the Si face, (0001), of 4H-SiC under SiO₂ (at C128, which was bonded to four Si)", "HSE06": 3.89, "HISS": 3.74}, {"member": "0.7 Å into the 4H-SiC from interface 1, the Si face, (0001), of 4H-SiC under SiO₂ (at C155, which was bonded to four Si)", "HSE06": 2.56, "HISS": 2.06, "r²SCAN": 3.43}], "agreement": {"margin": 0.05, "all methods": {"on_each_member's_sign": {"agree": 3, "disagree": 0}, "on_each_pair's_order": {"agree": 2, "disagree": 0, "too_close_to_tell": 1}}, "HISS against HSE06": {"on_each_member's_sign": {"agree": 3, "disagree": 0}, "on_each_pair's_order": {"agree": 2, "disagree": 0, "too_close_to_tell": 1}, "mean_difference": -0.237, "mean_absolute_difference_as_percent_of_the_mean_size": 6.8, "mean_absolute_difference_in_changes_between_members_as_percent_of_their_mean_size": 32.1}, "r²SCAN against HSE06": {"on_each_member's_sign": {"agree": 2, "disagree": 0}, "on_each_pair's_order": {"agree": 1, "disagree": 0}, "mean_difference": 0.645, "mean_absolute_difference_as_percent_of_the_mean_size": 19.9, "mean_absolute_difference_in_changes_between_members_as_percent_of_their_mean_size": 32.8}}}, {"quantity": "the formation energy of charge +1, in eV, with atoms exchanged with their elements and the Fermi level at the valence edge of 4H-SiC", "methods_and_checks": ["Plane-wave PAW DFT, with waves that fade out about a cutoff of 510 eV and end at 561, the one k-point (¼, ¼, ¼) and 0.01 eV of Gaussian smearing. The meta-GGA r²SCAN and the screened hybrid HSE06 each relaxed all the atoms, at a fixed lattice. Each cell is a periodic stack of 200 to 350 atoms or so, and a charge's images are corrected for in a model of layered dielectrics. Each charge has the lowest form that a search found near that site with the charge kept at the defect. Where a level lies outside the stack's gap, one of its charges is only metastable, and may lie several eV over a form that gives its carrier to the bands. A layer's band edges are calculated apart, in the same functional on a k-mesh, and lined up by the potential at its inner atoms. They are the bulk material's, and lack a thin layer's confinement, though a monolayer's are those of the lone sheet. A crystal's have r²SCAN's shift from spin–orbit coupling, which nothing else has, and a glass's lie in the tails of its bands. Against 10 measured levels of dangling bonds at Si and SiC under SiO₂, HSE06 was 0.58 eV off on average (28% of the gap). That failed our check, as it did no better between like cases than predicting no change. On Si its +1/0 levels were on average 0.31 eV too low (28%), and its 0/−1 levels 0.13 eV too high (12%). On SiC those of a C adatom over a second-layer C, which may not be the measured centre, were 2.01 eV too high (62%). On the hollow site, which was tried afterwards, its +1/0 level was 0.43 eV too low (13%), and its 0/−1 level 0.92 eV too high (28%). Against 46 measured levels of main-group defects in bulk crystals, placed in the middle of such stacks' channels, HSE06 gave a value for 43, and was 0.13 eV off on average (7% of the gap). That missed our marks, but beat predicting no change between like cases. Against 24 measured levels of transition metals placed likewise, HSE06 was 0.18 eV off on average (13% of the gap). That passed our check. Against 9 measured levels in insulators, which are less surely assigned, HSE06 gave a value for 7, and was 0.54 eV off on average (8% of the insulator's calculated gap), mostly too low. That missed our marks, but beat predicting no change between like cases. Against 36 measured valence offsets at insulators, HSE06 was 0.73 eV off on average (36% of their size), mostly too low. That missed our marks, but beat predicting no change between like cases. HSE06's isotropic hyperfine couplings were a median of 22% from 9 measured ones. That missed our marks, but beat predicting no change between like cases."], "members": [{"member": "6.4 Å into the 4H-SiC from interface 1, the Si face, (0001), of 4H-SiC under SiO₂ (at C98, which was bonded to four Si)", "HSE06": 3.73, "HISS": 3.72, "r²SCAN": 4.09}, {"member": "3.8 Å into the 4H-SiC from interface 1, the Si face, (0001), of 4H-SiC under SiO₂ (at C128, which was bonded to four Si)", "HSE06": 3.55, "HISS": 3.53, "r²SCAN": 3.91}, {"member": "0.7 Å into the 4H-SiC from interface 1, the Si face, (0001), of 4H-SiC under SiO₂ (at C155, which was bonded to four Si)", "HSE06": 2.64, "HISS": 2.55}], "agreement": {"margin": 0.05, "all methods": {"on_each_member's_sign": {"agree": 3, "disagree": 0}, "on_each_pair's_order": {"agree": 3, "disagree": 0}}, "HISS against HSE06": {"on_each_member's_sign": {"agree": 3, "disagree": 0}, "on_each_pair's_order": {"agree": 3, "disagree": 0}, "mean_difference": -0.04, "mean_absolute_difference_as_percent_of_the_mean_size": 1.2, "mean_absolute_difference_in_changes_between_members_as_percent_of_their_mean_size": 7.3}, "r²SCAN against HSE06": {"on_each_member's_sign": {"agree": 2, "disagree": 0}, "on_each_pair's_order": {"agree": 1, "disagree": 0}, "mean_difference": 0.36, "mean_absolute_difference_as_percent_of_the_mean_size": 9.9, "mean_absolute_difference_in_changes_between_members_as_percent_of_their_mean_size": 0.0}}}, {"quantity": "the formation energy of charge 0, in eV, with atoms exchanged with their elements", "methods_and_checks": ["Plane-wave PAW DFT, with waves that fade out about a cutoff of 510 eV and end at 561, the one k-point (¼, ¼, ¼) and 0.01 eV of Gaussian smearing. The meta-GGA r²SCAN and the screened hybrid HSE06 each relaxed all the atoms, at a fixed lattice. Each cell is a periodic stack of 200 to 350 atoms or so, and a charge's images are corrected for in a model of layered dielectrics. Each charge has the lowest form that a search found near that site with the charge kept at the defect. Where a level lies outside the stack's gap, one of its charges is only metastable, and may lie several eV over a form that gives its carrier to the bands. A layer's band edges are calculated apart, in the same functional on a k-mesh, and lined up by the potential at its inner atoms. They are the bulk material's, and lack a thin layer's confinement, though a monolayer's are those of the lone sheet. A crystal's have r²SCAN's shift from spin–orbit coupling, which nothing else has, and a glass's lie in the tails of its bands. Against 10 measured levels of dangling bonds at Si and SiC under SiO₂, HSE06 was 0.58 eV off on average (28% of the gap). That failed our check, as it did no better between like cases than predicting no change. On Si its +1/0 levels were on average 0.31 eV too low (28%), and its 0/−1 levels 0.13 eV too high (12%). On SiC those of a C adatom over a second-layer C, which may not be the measured centre, were 2.01 eV too high (62%). On the hollow site, which was tried afterwards, its +1/0 level was 0.43 eV too low (13%), and its 0/−1 level 0.92 eV too high (28%). Against 46 measured levels of main-group defects in bulk crystals, placed in the middle of such stacks' channels, HSE06 gave a value for 43, and was 0.13 eV off on average (7% of the gap). That missed our marks, but beat predicting no change between like cases. Against 24 measured levels of transition metals placed likewise, HSE06 was 0.18 eV off on average (13% of the gap). That passed our check. Against 9 measured levels in insulators, which are less surely assigned, HSE06 gave a value for 7, and was 0.54 eV off on average (8% of the insulator's calculated gap), mostly too low. That missed our marks, but beat predicting no change between like cases. Against 36 measured valence offsets at insulators, HSE06 was 0.73 eV off on average (36% of their size), mostly too low. That missed our marks, but beat predicting no change between like cases. HSE06's isotropic hyperfine couplings were a median of 22% from 9 measured ones. That missed our marks, but beat predicting no change between like cases."], "members": [{"member": "6.4 Å into the 4H-SiC from interface 1, the Si face, (0001), of 4H-SiC under SiO₂ (at C98, which was bonded to four Si)", "HSE06": 4.09, "HISS": 4.24, "r²SCAN": 4.21}, {"member": "3.8 Å into the 4H-SiC from interface 1, the Si face, (0001), of 4H-SiC under SiO₂ (at C128, which was bonded to four Si)", "HSE06": 3.83, "HISS": 3.98, "r²SCAN": 3.95}, {"member": "0.7 Å into the 4H-SiC from interface 1, the Si face, (0001), of 4H-SiC under SiO₂ (at C155, which was bonded to four Si)", "HSE06": 2.64, "HISS": 2.66, "r²SCAN": 2.73}], "agreement": {"margin": 0.05, "all methods": {"on_each_member's_sign": {"agree": 3, "disagree": 0}, "on_each_pair's_order": {"agree": 3, "disagree": 0}}, "HISS against HSE06": {"on_each_member's_sign": {"agree": 3, "disagree": 0}, "on_each_pair's_order": {"agree": 3, "disagree": 0}, "mean_difference": 0.107, "mean_absolute_difference_as_percent_of_the_mean_size": 3.0, "mean_absolute_difference_in_changes_between_members_as_percent_of_their_mean_size": 9.0}, "r²SCAN against HSE06": {"on_each_member's_sign": {"agree": 3, "disagree": 0}, "on_each_pair's_order": {"agree": 3, "disagree": 0}, "mean_difference": 0.11, "mean_absolute_difference_as_percent_of_the_mean_size": 3.1, "mean_absolute_difference_in_changes_between_members_as_percent_of_their_mean_size": 2.1}}}]}